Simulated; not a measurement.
{"property": "XPS core-level shifts at a defect", "host": "quartz-type GeO₂", "formula": "GeO2", "space_group": "P3_121", "defect": "N on a site of O", "symbol": "N_O(-1)", "charge": -1, "series": ["Core-level shifts of the host's atoms around a guest on a site of O in quartz-type GeO₂"], "method": "Every value is calculated by DFT, and not measured, in the plane-wave PAW program VASP 6.6.1. The cell has 126 sites, on a lattice from r²SCAN in our DFT code, with one mean-value k-point, a cutoff of 410 eV, a finer grid for the density than usual and the PAW files Ge_d_GW, N and O. The start is the lowest state of this charge in an earlier search of many sites, shapes and spins, in r²SCAN and HSE06. Its relaxation is in the meta-GGA r²SCAN, as a closed shell. That state's bonds, charges and core levels are used to choose at most three atoms, within 5.5 Å of the defect. On that structure, r²SCAN, the screened hybrid HSE06 and the GGA PBEsol give each one's binding energy as the difference of two total energies (ΔSCF), without and with a whole core hole. Its electron leaves the cell, the valence electrons relax, and the atoms and the other core electrons are held. The hole has no spin, and there is no spin–orbit coupling. Such an energy holds a constant of the PAW file, so only its shift is given, from a reference in the same supercell. Our own code aligns each cell with the perfect one by its far atoms' core levels, and takes out the potential of a charged defect's images, as Kumagai and Oba's point charges (Phys. Rev. B 89, 195205) in the crystal's calculated static permittivity. Bader charges are from critic2, with the smooth valence density summed in the whole density's basins, so they can differ from all-electron ones. The warm-ups start from neutral atoms' density, which in a charged cell draws a harmless warning from VASP's mixer (BRMIX).", "definitions": "A positive shift is to a higher binding energy. It's that between two peaks of one sample, with one Fermi level, in the limit of few defects. A defect that moves the Fermi level also moves all the peaks together, which isn't counted. A charged defect's own potential is counted, with no screening by free carriers or by a nearby defect of the other sign. The initial-state part is from the Kohn–Sham core level in the ground state, and the screening part is the rest, which is negative where the electrons screen the hole better than at the reference. The final state is the one that an SCF with a closed shell reached, and there are no satellites, widths or intensities. Few atoms lie beside a dilute defect, so a shift doesn't show that its peak could be seen. A small v is a vacancy.", "lab_check": "This method missed its lab check, whose mark was a mean miss of 25%. On 36 shifts of a host's atom with one or two known bonds changed, r²SCAN's mean miss was 0.63 eV, or 56% of the measured shifts' mean size (59% in HSE06 and 52% in PBEsol). Of the 34 that were measured at 0.3 eV or more, it gave 33 the right sign and 1 almost no shift, but it gave the smaller shift of Si–H in silicon the wrong sign. All are lines of O, C, Si, Ge or As, so no metal's line was checked, and none was measured at a lone defect in a bulk crystal. They are of the same bond at a surface, at an interface or in a film, where its strain, screening and charge differ. Our shift was too large in 13 of the 14 where our defect was charged (mostly O–H), and too small in 15 of the 22 where it was neutral. On 6 shifts between two forms of a guest, mostly in heavily doped or implanted samples, r²SCAN's mean miss was 2.55 eV (89%), with every sign right. Most of that miss is from two shifts in SiO₂ between forms of opposite charge, which it made about 2.5 times too large.", "known_error": "In our tests in r²SCAN, a cell about twice as large moved 35 shifts at 16 charged defects by a mean 0.02 eV (1.5% of their mean size) and at most 0.08, and 12 shifts at 6 neutral ones by a mean 0.04 eV (6%) and at most 0.15, at a deep defect in silicon. A cutoff of 600 eV with harder PAW files for the light elements moved 20 shifts by a mean 0.01 eV (0.7%). Like atoms' core levels in the perfect cells differ by up to 0.04 eV, and mostly by under 0.01, so a shift of under 0.1 eV means little. Searching 61 defects again, with three times the random moves, found a lower state at 7 of their 183 stable charges (4%).", "notes": ["N's own line isn't given, as this defect is the reference for N's other forms in this crystal."], "lines": [{"line": "Ge 2p", "atom": "Ge3", "which": "the Ge whose bonds the defect changes most, or one of several such, which is on or near a site of its own, 1.8 Å from the nearest part of the defect", "neighbours_in_r²SCAN": "1 N at 1.75 Å and 3 O at 1.79 to 1.80 Å", "Bader_charge_in_r²SCAN_e": 2.35, "against": "the line of Ge in the perfect crystal", "shift_eV": {"r²SCAN": -1.71, "HSE06": -1.75, "PBEsol": -1.63}, "agreement_between_methods": "The three methods agree on the sign. They span 0.12 eV, or 7% of their mean size.", "parts_in_r²SCAN_eV": {"initial_state": -1.48, "screening": -0.23}, "alignment_and_images_included_in_r²SCAN_eV": -0.54, "reference_sites_in_r²SCAN": [{"neighbours": "4 O at 1.75 to 1.76 Å", "Bader_charge_e": 2.52}]}, {"line": "O 1s", "atom": "O8", "which": "of the O at and around the defect, the one with the largest initial-state shift, which is on or near a site of its own, 3.0 Å from the nearest part of the defect", "neighbours_in_r²SCAN": "2 Ge at 1.73 to 1.80 Å", "Bader_charge_in_r²SCAN_e": -1.27, "against": "the line of O in the perfect crystal", "shift_eV": {"r²SCAN": -1.11, "HSE06": -1.13, "PBEsol": -1.08}, "agreement_between_methods": "The three methods agree on the sign. They span 0.05 eV, or 5% of their mean size.", "parts_in_r²SCAN_eV": {"initial_state": -1.02, "screening": -0.09}, "alignment_and_images_included_in_r²SCAN_eV": -0.52, "reference_sites_in_r²SCAN": [{"neighbours": "2 Ge at 1.75 to 1.76 Å", "Bader_charge_e": -1.26}]}], "structure_in_r²SCAN": {"shape": "One N lies on a 2-fold site of O, with 2 Ge at 1.75 Å.", "largest_force_eV_per_Å": 0.02, "triplet_above_the_closed_shell_at_this_structure_and_k_point_eV": 2.96, "nearest_and_most_shifted_atoms": {"columns": "atom, x, y and z (Å from the defect's middle), Bader charge (e), and initial-state shift (eV; Ge 2p and O 1s) from its own site in the perfect crystal, or for one of the defect's own atoms from its reference", "rows": ["N1 0.000 0.000 0.000 -1.51 –", "Ge2 -1.680 0.320 -0.373 +2.35 -1.46", "Ge3 0.662 0.776 1.426 +2.35 -1.48", "O4 2.406 1.039 1.104 -1.26 -0.99", "O5 0.472 -0.250 -2.834 -1.26 -0.65", "O6 -2.534 -1.165 -0.860 -1.27 -0.99", "O7 -2.620 1.058 0.970 -1.27 -1.01", "O8 0.560 -0.139 2.972 -1.27 -1.02", "O9 2.643 -1.179 -0.917 -1.25 -0.65", "O10 -2.030 1.403 -1.771 -1.26 -0.97", "Ge11 1.518 -1.505 -2.221 +2.52 -0.56", "O12 0.117 2.379 2.005 -1.26 -0.96", "Ge13 3.151 0.396 -0.337 +2.50 -0.69", "O14 0.028 3.151 -0.896 -1.26 -0.64", "O15 0.502 -2.855 -1.755 -1.26 -0.53", "O16 -0.169 -3.304 1.046 -1.26 -0.52"]}, "primitive_cell_Å": ["4.9873 0.0000 0.0000", "-2.4936 4.3191 0.0000", "0.0000 0.0000 5.6746"], "supercell_matrix": [[0, 1, -2], [2, -1, 0], [-3, -2, 0]], "nearest_image_Å": 12.4}, "run_times": ["r²SCAN relaxation in VASP, with core levels and a triplet's single point (126 atoms): 1,826 s on 16 vCPUs (AMD EPYC).", "r²SCAN relaxation of the perfect cell in VASP, with core levels (126 atoms): 855 s on 16 vCPUs (AMD EPYC).", "r²SCAN single point in VASP, and its Bader charges in critic2, 2 runs (126 atoms): 333 to 512 s each on 16 vCPUs (AMD EPYC).", "r²SCAN single points without a core hole and with each, in VASP, from a semilocal warm-up, 3 runs (126 atoms): 510 to 727 s each on 16 vCPUs (AMD EPYC).", "HSE06 single point without a core hole, in VASP, from a semilocal warm-up, 2 runs (126 atoms): 1,327 to 1,665 s each on 16 vCPUs (AMD EPYC, Intel Xeon).", "HSE06 single point with a core hole, in VASP, from a semilocal warm-up, 4 runs (126 atoms): 1,235 to 1,703 s each on 16 vCPUs (AMD EPYC).", "PBEsol single points without a core hole and with each, in VASP, from a semilocal warm-up, 3 runs (126 atoms): 282 to 430 s each on 16 vCPUs (AMD EPYC).", "PBEsol single point without a core hole, in VASP, from a semilocal warm-up (126 atoms): 123 s on 16 vCPUs (AMD EPYC)."]}